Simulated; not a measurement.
{"formula": "Pd2SnSe3", "space_group": "P-3m1", "property": "Mössbauer parameters", "of": {"nucleus": "119Sn"}, "method": {"name": "r²SCAN", "program": "dft", "known_error": "In our tests its isomer shifts missed 27 measured ones by 0.12 mm/s on average, and its splittings were typically a quarter off, and too large for tin(II)."}, "notes": ["The parameters are for atoms at rest. Velocities are for the γ ray of 23.87 keV. The splitting has the sign of eQVzz, for the excited level's tabulated quadrupole moment Q of −132 mb (Stone, IAEA, INDC(NDS)-0833, 2021).", "The isomer shift is against CaSnO₃ or SnO₂, from the density at the nucleus by a straight line that is fitted to the measured shifts of 27 sites. How well it ranks similar crystals hasn't been tested.", "Spin–orbit coupling is left out, which can move the gradients at and beside Sn. In our tests it moved some heavy elements' by next to nothing, and Bi's in Bi₂Se₃ by over half."], "structure": {"cell": {"a": 7.586, "c": 5.114}, "sites": [["Pd", "1a", 0, 0, 0], ["Pd", "3e", 0.5, 0, 0], ["Sn", "2d", "1/3", "2/3", 0.3579], ["Se", "6i", 0.1737, 0.8263, 0.7492]], "relaxed_in": "r²SCAN", "starting_structure": "a calculated one from the Alexandria database"}, "values": {"sites": {"Sn": {"isomer_shift_mm_per_s": 2.94, "quadrupole_splitting_mm_per_s": 0.6, "Vzz_1e21_V_per_m2": -7.18, "asymmetry": 0, "Vzz_axis": "along c"}}}, "ground_state": {"method": "r²SCAN", "program": "dft", "energy_above_hull_meV_per_atom": 52, "magnetic_order": "none"}, "notes_on_the_results": {"notes": ["By Löwdin's projections, Sn's valence shell holds 1.73 s and 2.02 p electrons, of which the p orbital along the axis of Vzz holds 0.72 electrons, and the two across it 0.65 each on average. These counts move charge from anions to cations, so they compare only between sites with like neighbours, and to about 0.03 electron. In our tests an imbalance of under 0.2 electron followed the gradient poorly. In a few test crystals an s electron was worth about +3.6 mm/s of shift, and a p electron −0.4."]}, "run_times": {"this_property": ["r²SCAN single point with electric field gradients, 2 runs (12 atoms): 10 s (480 k-points) and 15 s (975 k-points) on 16 vCPUs (AMD EPYC).", "r²SCAN single point (12 atoms, 480 k-points): 15 s on 16 vCPUs (AMD EPYC).", "Together these used 11 vCPU-minutes."]}}